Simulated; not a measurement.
{"formula": "Mg2IrAl3", "space_group": "R-3m", "property": "electric field gradients and quadrupole couplings", "method": {"name": "r²SCAN", "program": "dft", "known_error": "These runs use's own PAW data, which differ from the ground state's."}, "notes": ["The gradients are for atoms at rest. Vzz is the tensor's principal value of largest size. A coupling is the size of eQVzz/h, for the isotope's tabulated quadrupole moment Q (Stone, IAEA, INDC(NDS)-0833, 2021).", "Spin–orbit coupling is left out, which can move the gradients at and beside Ir. In our tests it moved some heavy elements' by next to nothing, and Bi's in Bi₂Se₃ by over half."], "caution": "Some of these results are doubtful; see the notes after them.", "values": {"sites": {"Mg": {"Vzz_1e21_V_per_m2": -0.6, "asymmetry": 0.0, "isotope": "25Mg", "quadrupole_coupling_size_MHz": 2.87, "highest_NQR_line_MHz": 0.861}, "Ir": {"Vzz_1e21_V_per_m2": -6.01, "asymmetry": 0.0, "Vzz_axis": "along c", "isotope": "191Ir", "quadrupole_coupling_size_MHz": 119, "highest_NQR_line_MHz": 59.3}, "Al": {"Vzz_1e21_V_per_m2": -2.97, "asymmetry": 0.74, "isotope": "27Al", "quadrupole_coupling_size_MHz": 10.5, "highest_NQR_line_MHz": 2.91}}}, "structure": {"cell": {"a": 5.257, "c": 12.479}, "sites": [["Mg", "6c", 0, 0, 0.3712], ["Ir", "3a", 0, 0, 0], ["Al", "9d", 0.5, 0, 0.5]], "relaxed_in": "r²SCAN", "starting_structure": "a calculated one from the Alexandria database"}, "ground_state": {"method": "r²SCAN", "program": "dft", "energy_above_hull_meV_per_atom": 54, "magnetic_order": "none"}, "notes_on_the_results": {"notes": ["By Löwdin's projections in the DFT code, Ir's d orbitals hold 8.40 electrons, and dxy + dx²−y² − (dxz + dyz)/2 − dz² is +0.13, with z along the axis of Vzz. These counts move charge from anions to cations, so they compare only between sites with like neighbours, and to about 0.03 electron. A positive imbalance makes Vzz more positive, but uneven p orbitals, which aren't counted, often outweigh it.", "The gradient at Ir is less sure than the known error says.", "At Mg and Al, a coarser mesh of k-points may change the gradient by up to a quarter, or by 0.04 × 10²¹ V/m² where it is small.", "The remaining notes are on the crystal's structure and ground state.", "Another structure of this formula, one from Alexandria in space group P6_3/mmc, lies 42 meV per atom below the crystal."]}, "run_times": {"this_property": ["r²SCAN single point with electric field gradients (6 atoms, 16×16×16 k-mesh): 51 s on 4 vCPUs (Intel Xeon).", "r²SCAN single point with electric field gradients on a coarser k-mesh as a check (6 atoms, 2,000 k-points): 25 s on 4 vCPUs (Intel Xeon).", "r²SCAN single point (6 atoms, 1,024 k-points): 16 s on 4 vCPUs (Intel Xeon).", "Together these used 6.1 vCPU-minutes."]}}